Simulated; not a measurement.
{"material": "amorphous As₃₄In₉Se₅₇", "family": "infrared chalcogenide glasses", "design": {"base": "Se", "second": "As", "second_percent": 34, "third": "In", "third_percent": 9, "fourth": null, "fourth_percent": 0}, "nominal_atomic_percent": {"As": 34.0, "In": 9.0, "Se": 57.0}, "method": "A learned potential (a NEP) cooled 6 melts of about 100 atoms (starting temperature 1200 K) at 0.7 K/ps, under 0.3 GPa, and another, PET-MAD, annealed them. r²SCAN+rVV10 then relaxed each glass's atoms and volume at 0 K. The melts were cooled under a load, which was chosen to bring six trial glasses near their measured densities. So fast a quench leaves more disorder than a real glass has, and the composition may really crystallise or unmix. The cells were relaxed in r²SCAN+rVV10 at one k-point, without spin, first by VASP and then more tightly by our DFT code, which moved a cell's atoms by up to 1.06 Å. The density, the neighbours, the spectrum and HSE06's levels are our DFT code's, of the cells as it left them. The moduli, the formation energy and any dielectric constant are VASP's, of the cells as VASP had left them. A cell counts as relaxed if no force is over 0.15 eV/Å. A learned potential proposes how the ions follow a strain or a field, and directions in which it slides are pinned. That can leave one cell's modulus a fifth too high. The moduli are Voigt's averages, an upper bound. Neighbours are counted within 0.4 Å of the sum of their covalent radii but not across four-membered rings, and their means are over the atoms. The mean bond length averages each kind of bond's median. The formation energy is from the elements' crystals and molecules, whose runs had their own cutoff and k-meshes, with no correction. The electrons' responses are plain r²SCAN's. The spectrum is our DFT code's, of independent electrons on a 2×2×2 mesh, with the empty bands raised by HSE06's shift. Tauc's line is fitted where α is 100,000 to 400,000 per cm. The index is at 1550 nm, from that spectrum alone. The index leaves out the defects' absorption, below the Tauc gap or under 0.25 eV in r²SCAN. From that cut up to the foot of the range of Tauc's fit, or to 0.2 eV above the cut if that is higher, ε₂ is capped by a curve of Tauc's form, (1 − cut/E)², which is scaled to meet the spectrum there, so that ε₂ falls to zero with no step. That shape is a choice. The index's standard error holds the cut and the cap still. A nearly gapless cell's index can be a fifth from the others'. The gap between a cell's HSE06 levels is left out where its gap at Γ in r²SCAN+rVV10 is under 0.25 eV, as such a cell may have a lower state with spin. In plain r²SCAN the mean gap of the cells whose HSE06 gaps are given is 0.95 eV at Γ, but 0.84 eV on the spectrum's mesh, so a gap at Γ can overstate a cell's band gap.", "check_against_measurements": {"summary": "Against measurements on chalcogenide films and glasses, this method's mean error, and its root-mean-square error in a change, were: density 3% low and 4% (32 cases, and 1 with no value); Young's modulus 14% low and 20% (32 cases); index 7% high and 11% (18 cases); dielectric constant κ 4% high and 24% (8 cases, and 2 with no value); Tauc gap 22% low and 29% (27 cases). Over amorphous materials of all sorts, they were 1% high and 2% for 50 bond lengths, and 1% high and 13% for 53 coordination numbers. Between like materials the Tauc gap did no better than predicting no change. There were too few cases to judge dielectric constant κ. No formation energy or thermal conductivity was compared. The check didn't have the cap on the spectrum, or our DFT code's relaxation, spectra and levels, so the errors with those are untested.", "properties": {"density": {"bar": "met", "least_change_taken_as_resolved": "10%"}, "Young's modulus": {"bar": "missed, with an error in a change of 20%, against a bar of 13% and 44% for predicting no change", "least_change_taken_as_resolved": "22%"}, "refractive index": {"bar": "missed, with an error in a change of 11%, against a bar of 3.5% and 22% for predicting no change", "least_change_taken_as_resolved": "13%"}, "mean bond length": {"bar": "missed, with an error in a change of 2.7% among films, against a bar of 2% and 22% for predicting no change", "least_change_taken_as_resolved": "4%"}, "mean coordination number": {"bar": "missed, with an error in a change of 13% (15% among films), against a bar of 10% and 69% for predicting no change", "least_change_taken_as_resolved": "17%"}}, "failed": {"Tauc gap, between like materials": "an error in a change of 29%, against a bar of 9% and 24% for predicting no change"}}, "density_g_per_cm3": {"mean": 4.683, "standard_error": 0.011, "cells": 6}, "youngs_modulus_gpa": null, "refractive_index": {"mean": 2.861, "standard_error": 0.006, "cells": 6}, "static_dielectric_constant": {"mean": 13.998, "standard_error": 0.845, "cells": 3}, "tauc_gap_ev": {"mean": 1.526, "standard_error": 0.025, "cells": 6}, "mean_coordination": {"mean": 2.693, "standard_error": 0.023, "cells": 6}, "mean_bond_length_angstrom": {"mean": 2.5, "standard_error": 0.006, "cells": 6}, "formation_energy_ev_per_atom": {"mean": -0.145, "standard_error": 0.002, "cells": 6}, "reuss_lower_bound_on_youngs_modulus_gpa": null, "neighbours": {"As": {"As": {"number": 0.52, "median_distance_angstrom": 2.511}, "Se": {"number": 2.485, "median_distance_angstrom": 2.423}}, "In": {"Se": {"number": 4.481, "median_distance_angstrom": 2.659}}, "Se": {"As": {"number": 1.482, "median_distance_angstrom": 2.423}, "In": {"number": 0.708, "median_distance_angstrom": 2.659}, "Se": {"number": 0.029, "median_distance_angstrom": 2.363}}}, "spectrum": {"note": "Near and below the gap it includes the defect states that so fast a quench leaves. There one cell's transition can dominate, and so coarse a mesh can exaggerate it. Points that those lowest transitions dominate are left out.", "photon_energy_ev": [1.0, 1.5, 2.0, 2.5, 3.0, 3.5, 4.0, 4.5], "epsilon_2": [0.938, 0.892, 1.926, 4.784, 7.543, 9.262, 10.296, 10.41]}, "each_cells_hse06_gap_between_levels_at_gamma_ev": [1.592, 1.337, 1.697, null, 0.545, 1.486], "hse06_shift_of_the_spectrum_ev": 0.445, "each_cells_refractive_index": [2.876, 2.838, 2.862, 2.846, 2.877, 2.865], "notes_on_the_results": {"why_null": "Values of youngs_modulus_gpa and reuss_lower_bound_on_youngs_modulus_gpa that aren't known to be sound are left out.", "remarks": ["Cell 4 gave no response to a field. As VASP had left it, its gap in r²SCAN is under 0.25 eV, which is too narrow for a finite field.", "HSE06's highest filled and lowest empty levels at Γ may be a defect's.", "HSE06's shift is how much further apart it puts the six levels on each side of the gap, on average, than r²SCAN does.", "Tauc's line is fitted to the cells' mean r²SCAN spectrum of independent electrons, raised by HSE06's shift, where α is 100,000 to 400,000 cm⁻¹.", "The cells that have a spectrum have a mean density of 4.683 g/cm³.", "The index depends on the place and the shape of its cut. With a linear ramp from 0.2 eV below the cut to 0.2 eV above it, in place of the cap, it would be 2.883."]}, "run_times": ["melt and quench on a learned NEP in LAMMPS, and an anneal on PET-MAD-S 1.6, 6 runs (98 to 102 atoms): 1,090 to 1,362 s each on 4 vCPUs (AMD EPYC).", "r²SCAN+rVV10 relaxation in our DFT code, 6 runs (98 to 102 atoms): 93 to 385 s each on 8 vCPUs (AMD EPYC, Intel Xeon).", "r²SCAN optical spectrum and HSE06 levels in our DFT code, 6 runs (98 to 102 atoms): 113 to 170 s each on 16 vCPUs (AMD EPYC, Intel Xeon)."]}